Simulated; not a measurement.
{"material": "NbN on Cd₂SeTe(001)", "family": "semiconductors under one contact", "design": {"semiconductor": "Cd2SeTe", "face": "(001)", "contact": "NbN"}, "name": "NbN on Cd₂SeTe(001)", "semiconductor": "Cd2SeTe", "semiconductor_face": "(001)", "contact": "NbN", "contact_structure": "rock salt", "contact_space_group": "Fm-3m", "spin": "none, so any magnetic order is left out", "terminating_element": null, "segregated_element": null, "method": "Periodic cells of alternating semiconductor and contact, each with two interfaces and its own orientation of the contact, which takes the strain. The learned potential PET-MAD chose each cell's endings and arrangement. Our DFT code then relaxed all but the semiconductor's middle in r²SCAN (PAW, 480 eV). A barrier joins r²SCAN's Fermi level to the bulk's HSE06 band edges through the electrostatic potential in that middle, with spin–orbit coupling in the valence edge. It and the interface energy are means of the cell's two interfaces. The interface energy is against the bulk semiconductor and a bulk supercell of the strained contact that is free to distort, at the chemical potentials given, which are in the middle of any range that is left free, and against the pure element for any added atoms. That supercell has the area in which the cell was searched, and is at least 8 Å thick. The interface energy with no reservoir has each cell at the potentials that favour it least, of those that the two crystals allow with the difference between the two mixed elements held as given. A relaxation has settled once its forces are under 0.12 eV/Å and the next step promises under 0.03 eV, or once they are under 0.35 eV/Å and two steps have gained under 0.03 eV.", "check_against_measurements": {"summary": "The calculated electron barriers were compared with 84 published values, for cleanly laid metals and a few silicides on 16 semiconductors, and their difference between two semiconductors under one contact was 0.42 eV off (root mean square), or 0.38 eV without two partly finished cases. Diamond, SiC, GaN and ZnO were then set aside, as their barriers had been 0.6 to 1.2 eV off in separate checks of changing the contact, and on the other eleven it was 0.30 eV off, against 0.58 eV for predicting none, with barriers that were 0.16 eV too low on average, and nearly 0.4 eV on ZnS, ZnTe and CdTe. The difference between two contacts on one III–V crystal was worse than predicting none, and so was that between two nitrides or other such compounds on Si or Ge. On Ge, counting a later comparison, six of the seven contacts that were calculated under 0.35 eV measure 0.49 to 0.60. The ordered alloys, InAs, GaSb, AlSb, AlP, BP, BAs, BeTe, CdSe, the polar faces of CdS, compound contacts on any of these but Si and Ge, hole barriers, interface energies and the effect of changing the face are unchecked.", "properties": {"electron barrier": {"bar": "missed, with an error in a change of 0.42 eV, against a bar of 0.40 and 1.50 for predicting no change, once two partly finished cases are counted", "least_change_taken_as_resolved": "0.45 eV"}}, "failed": {"a barrier's change between two contacts on one III–V crystal": "an error in a change of 0.22 eV, against a bar of 0.40 and 0.17 for predicting no change", "a barrier's change between two nitrides or other such compounds on Si or Ge": "an error in a change of 0.36 eV, against a bar of 0.40 and 0.26 for predicting no change"}}, "notes": ["every interface is clean and at 0 K; the search lets the outer 3 to 4 Å of each crystal mix, which for a reactive metal can take up most or all of the contact, as that may be only 11 Å thick", "the search is short and can miss the lowest arrangement, and the barriers have no image lowering or band bending", "the k-mesh is shifted to leave out the zone's centre, so states at a band's very edge aren't sampled; a negative barrier means that the Fermi level lies in the band, and its size is rough", "VASP supplied the band edges' small steps from the k-mesh to the true extrema, and the spin–orbit shift", "the two mixed elements' chemical potentials differ as the energies of formation of CdSe and CdTe do, or as nearly as the contact allows", "Cd₂SeTe is an ordered crystal, which stands for the alloy with equal parts", "a parent compound's calculated gap is 0.2 to 0.4 eV too narrow, so this crystal's is probably narrower than the real alloy's"], "caution": "Some of these results are doubtful; see the notes after them.", "electron_barrier_eV": 0.21, "hole_barrier_eV": 0.88, "hse06_band_gap_eV": 1.1, "interface_energy_J_per_m2": 0.89, "interface_energy_with_no_reservoir_J_per_m2": 1.23, "values_are": "means over the cells", "cells_without_a_result": 0, "barrier_standard_error_eV": 0.18, "barrier_standard_error_is": "from these cells' scatter", "chemical_potentials_against_the_elements_eV": {"Cd": -0.55, "Se": -0.95, "Te": -0.55, "Nb": -1.11, "N": -1.11}, "cells": [{"contact_face": "(100)", "contact_strains_percent": [2.0, 2.0], "area_angstrom2": 40.5, "formula": "Cd16N24Nb24Se10Te8", "electron_barrier_eV": 0.54, "hole_barrier_eV": 0.56, "interface_energy_J_per_m2": 1.0, "k_mesh": [4, 4, 1], "largest_force_eV_per_angstrom": 0.206, "relaxation_settled": false, "thickest_mixed_layer_angstrom": 0.0, "contact_atoms": 48, "contact_atoms_over_3.6_angstrom_from_the_semiconductors": 36, "structure_from_the_learned_potential": {"lattice_angstrom": [[4.5, 4.501, 0.0], [-4.5, 4.501, 0.0], [2.201, -0.107, 41.337]], "species": ["N", "N", "N", "N", "Nb", "Nb", "Nb", "Nb", "Nb", "Nb", "Nb", "N", "N", "Nb", "N", "N", "Se", "Se", "Cd", "Cd", "Te", "Te", "Cd", "Cd", "Se", "Se", "Cd", "Cd", "Te", "Te", "Cd", "Cd", "Se", "Se", "Cd", "Cd", "Te", "Te", "Cd", "Cd", "Se", "Se", "Cd", "Cd", "Te", "Te", "Cd", "Cd", "Se", "Se", "N", "N", "Nb", "Nb", "N", "N", "Nb", "Nb", "Nb", "Nb", "Nb", "Nb", "N", "N", "N", "N", "Nb", "Nb", "Nb", "Nb", "N", "N", "N", "N", "Nb", "Nb", "Nb", "Nb", "N", "N", "N", "N"], "cartesian_positions_angstrom": [[-2.2, 4.716, -18.873], [2.312, 4.707, -18.859], [-0.064, 2.213, -18.884], [-0.065, 6.719, -18.88], [0.088, 4.463, -18.86], [4.59, 4.455, -18.9], [2.156, 2.482, -18.867], [-2.323, 2.48, -18.829], [-0.042, 2.434, -16.846], [0.135, 6.931, -16.846], [-2.246, 4.529, -16.682], [0.015, 0.092, -16.753], [-0.006, 4.63, -16.684], [2.139, 4.482, -16.679], [2.236, 2.335, -16.711], [-2.234, 2.311, -16.645], [-2.259, 4.504, -14.105], [2.304, 4.493, -14.105], [2.235, 6.743, -12.684], [-2.263, 6.745, -12.667], [-0.007, 6.751, -10.974], [-0.017, 2.258, -10.975], [-0.004, 0.004, -9.288], [-0.003, 4.504, -9.28], [2.247, 4.501, -7.798], [-2.256, 4.501, -7.799], [-2.25, 6.751, -6.324], [2.25, 6.751, -6.324], [0.0, 6.751, -4.631], [0.0, 2.25, -4.631], [0.0, 0.0, -2.94], [0.0, 4.501, -2.94], [2.25, 4.501, -1.47], [-2.25, 4.501, -1.47], [-2.25, 6.751, 0.0], [2.25, 6.751, 0.0], [0.0, 6.751, 1.693], [0.0, 2.25, 1.693], [0.0, 0.0, 3.384], [0.0, 4.501, 3.384], [2.25, 4.501, 4.854], [-2.25, 4.501, 4.854], [-2.25, 6.751, 6.324], [2.25, 6.751, 6.324], [0.002, 6.748, 8.015], [-0.001, 2.239, 8.015], [0.017, 4.49, 9.71], [-4.483, 4.49, 9.723], [-2.232, 4.543, 11.149], [2.258, 4.499, 11.15], [-0.05, 4.503, 13.748], [4.466, 4.535, 13.702], [-2.205, 4.418, 13.729], [2.249, 4.489, 13.733], [2.186, 2.273, 13.788], [2.154, 6.756, 13.738], [-0.149, 2.249, 13.896], [-0.131, 6.89, 13.896], [-0.179, 4.406, 15.912], [4.317, 4.43, 15.886], [2.326, 2.365, 15.942], [-2.176, 2.354, 15.914], [0.068, 2.186, 15.938], [0.059, 6.688, 15.933], [2.083, 4.58, 15.913], [-2.404, 4.584, 15.903], [-0.177, 2.354, 18.103], [-2.181, 4.429, 18.08], [2.313, 4.412, 18.08], [-0.185, 6.836, 18.105], [2.085, 6.693, 18.129], [4.544, 4.564, 18.117], [0.058, 4.576, 18.127], [2.07, 2.187, 18.145], [4.37, 4.373, 20.3], [2.274, 6.873, 20.29], [2.299, 2.361, 20.288], [-0.153, 4.383, 20.288], [2.133, 4.594, 20.255], [0.019, 6.631, 20.254], [0.0, 2.143, 20.272], [-2.381, 4.61, 20.233]]}, "structure_relaxed_in_r2scan": {"lattice_angstrom": [[4.5, 4.501, 0.0], [-4.5, 4.501, 0.0], [2.307, -0.161, 41.311]], "species": ["N", "N", "N", "N", "Nb", "Nb", "Nb", "Nb", "Nb", "Nb", "Nb", "N", "N", "Nb", "N", "N", "Se", "Se", "Cd", "Cd", "Te", "Te", "Cd", "Cd", "Se", "Se", "Cd", "Cd", "Te", "Te", "Cd", "Cd", "Se", "Se", "Cd", "Cd", "Te", "Te", "Cd", "Cd", "Se", "Se", "Cd", "Cd", "Te", "Te", "Cd", "Cd", "Se", "Se", "N", "N", "Nb", "Nb", "N", "N", "Nb", "Nb", "Nb", "Nb", "Nb", "Nb", "N", "N", "N", "N", "Nb", "Nb", "Nb", "Nb", "N", "N", "N", "N", "Nb", "Nb", "Nb", "Nb", "N", "N", "N", "N"], "cartesian_positions_angstrom": [[-2.207, 4.742, -18.813], [2.292, 4.726, -18.787], [-0.143, 2.278, -18.877], [-0.166, 6.808, -18.893], [0.036, 4.535, -18.903], [4.606, 4.515, -18.938], [2.105, 2.526, -18.905], [-2.398, 2.464, -18.707], [-0.014, 2.422, -16.843], [0.115, 6.926, -16.82], [-2.233, 4.42, -16.629], [0.031, 0.127, -16.77], [-0.013, 4.658, -16.655], [2.117, 4.752, -16.596], [2.162, 2.48, -16.79], [-2.21, 2.336, -16.428], [-2.282, 4.538, -14.054], [2.33, 4.524, -14.057], [2.258, 6.788, -12.641], [-2.25, 6.773, -12.645], [0.003, 6.765, -10.947], [0.006, 2.274, -10.941], [0.004, 0.015, -9.259], [0.003, 4.521, -9.25], [2.256, 4.504, -7.788], [-2.249, 4.504, -7.788], [-2.25, 6.751, -6.324], [2.25, 6.751, -6.324], [0.0, 6.751, -4.631], [0.0, 2.25, -4.631], [0.0, 0.0, -2.94], [0.0, 4.501, -2.94], [2.25, 4.501, -1.47], [-2.25, 4.501, -1.47], [-2.25, 6.751, 0.0], [2.25, 6.751, 0.0], [0.0, 6.751, 1.693], [0.0, 2.25, 1.693], [0.0, 0.0, 3.384], [0.0, 4.501, 3.384], [2.25, 4.501, 4.854], [-2.25, 4.501, 4.854], [-2.25, 6.751, 6.324], [2.25, 6.751, 6.324], [0.007, 6.758, 8.018], [-0.006, 2.23, 8.016], [-0.005, 4.49, 9.688], [-4.484, 4.492, 9.74], [-2.225, 4.678, 11.14], [2.233, 4.366, 11.124], [-0.054, 4.478, 13.709], [4.415, 4.545, 13.685], [-2.127, 4.345, 13.693], [2.06, 4.65, 13.671], [2.275, 2.274, 13.878], [2.077, 6.763, 13.6], [-0.185, 2.156, 13.864], [-0.151, 6.974, 13.887], [-0.123, 4.363, 15.966], [4.4, 4.401, 15.89], [2.311, 2.374, 16.013], [-2.13, 2.301, 15.833], [0.117, 2.136, 15.954], [0.062, 6.627, 15.93], [2.137, 4.584, 15.834], [-2.349, 4.564, 15.866], [-0.161, 2.324, 18.214], [-2.177, 4.363, 18.041], [2.34, 4.365, 17.995], [-0.108, 6.844, 18.15], [2.126, 6.647, 18.034], [4.548, 4.555, 18.107], [0.064, 4.545, 18.126], [2.154, 2.121, 18.168], [4.395, 4.38, 20.327], [2.424, 6.8, 20.185], [2.352, 2.322, 20.271], [-0.097, 4.373, 20.301], [2.169, 4.534, 20.203], [0.111, 6.645, 20.251], [0.124, 2.17, 20.388], [-2.341, 4.515, 20.198]]}}, {"contact_face": "(110)", "contact_strains_percent": [2.0, -3.8], "area_angstrom2": 81.0, "formula": "Cd31N48Nb49Se20Te16", "electron_barrier_eV": 0.18, "hole_barrier_eV": 0.92, "interface_energy_J_per_m2": 1.06, "rough_electron_barriers_at_the_semiconductors_upper_and_lower_faces_from_the_field_in_its_middle_eV": [-0.07, 0.42], "k_mesh": [4, 4, 1], "largest_force_eV_per_angstrom": 0.105, "relaxation_settled": true, "thickest_mixed_layer_angstrom": 0.0, "contact_atoms": 97, "contact_atoms_over_3.6_angstrom_from_the_semiconductors": 72, "structure_from_the_learned_potential": {"lattice_angstrom": [[9.0, 0.0, 0.0], [0.0, 9.002, 0.0], [-2.363, -1.56, 39.85]], "species": ["Nb", "Nb", "Nb", "Nb", "Nb", "N", "Nb", "N", "N", "N", "N", "N", "Nb", "N", "N", "Nb", "N", "Nb", "N", "Nb", "N", "N", "Nb", "Nb", "N", "N", "N", "N", "Nb", "Nb", "Nb", "Nb", "Nb", "Nb", "N", "N", "Nb", "Se", "Se", "Se", "Se", "Cd", "Cd", "Te", "Te", "Cd", "Te", "Te", "Cd", "Cd", "Cd", "Cd", "Se", "Se", "Se", "Se", "Cd", "Cd", "Cd", "Cd", "Te", "Te", "Te", "Te", "Cd", "Cd", "Cd", "Cd", "Se", "Se", "Se", "Se", "Cd", "Cd", "Cd", "Cd", "Te", "Te", "Te", "Te", "Cd", "Cd", "Cd", "Cd", "Se", "Se", "Se", "Se", "Cd", "Cd", "Cd", "Cd", "Te", "Te", "Te", "Te", "Cd", "Cd", "Cd", "Cd", "Se", "Se", "Se", "Se", "N", "Nb", "Nb", "N", "N", "N", "Nb", "Nb", "Nb", "N", "Nb", "N", "Nb", "Nb", "Nb", "Nb", "Nb", "N", "N", "N", "N", "Nb", "N", "N", "N", "N", "N", "N", "N", "N", "Nb", "Nb", "Nb", "Nb", "Nb", "Nb", "Nb", "Nb", "Nb", "Nb", "Nb", "Nb", "N", "N", "N", "N", "N", "N", "Nb", "Nb", "Nb", "Nb", "Nb", "Nb", "N", "N", "N", "N", "N", "N"], "cartesian_positions_angstrom": [[2.511, 0.787, -18.726], [2.521, 6.811, -18.69], [2.525, 3.781, -18.707], [7.005, 6.796, -18.651], [6.98, 0.792, -18.647], [0.316, 3.803, -18.696], [7.012, 3.8, -18.672], [0.285, 0.779, -18.672], [0.31, 6.794, -18.68], [4.81, 3.799, -18.635], [4.804, 6.793, -18.63], [4.76, 0.796, -18.506], [8.989, 2.296, -17.148], [2.271, 2.268, -17.111], [2.234, 5.298, -17.119], [9.003, 5.295, -17.118], [2.26, 8.307, -17.068], [4.44, 5.296, -17.073], [6.765, 2.308, -17.058], [8.979, 8.285, -17.096], [6.755, 5.301, -17.029], [6.754, 8.277, -17.014], [4.493, 2.402, -16.944], [4.48, 8.192, -16.924], [4.499, 0.803, -15.624], [0.04, 0.812, -15.687], [0.131, 3.768, -15.613], [0.12, 6.79, -15.595], [2.3, 3.812, -15.565], [7.012, 0.77, -15.531], [7.112, 3.805, -15.545], [2.451, 0.777, -15.542], [2.28, 6.777, -15.455], [7.11, 6.798, -15.422], [4.605, 3.824, -15.421], [4.59, 6.753, -15.412], [4.548, 5.293, -14.104], [6.892, 8.44, -13.429], [2.143, 8.444, -13.451], [2.089, 5.128, -13.371], [7.064, 5.14, -13.355], [6.844, 2.218, -12.923], [2.142, 2.221, -12.929], [4.506, 2.302, -11.237], [0.009, 2.286, -11.038], [2.082, 6.954, -10.956], [4.738, 6.675, -11.034], [8.476, 6.813, -10.608], [4.594, 0.121, -9.44], [4.537, 4.404, -9.324], [-0.017, 4.45, -9.218], [8.985, 0.16, -9.174], [6.69, 9.038, -7.769], [6.712, 4.467, -7.757], [2.335, 0.011, -7.858], [2.283, 4.488, -7.819], [6.75, 6.751, -6.324], [6.75, 2.25, -6.324], [2.25, 6.751, -6.324], [2.25, 2.25, -6.324], [0.0, 6.751, -4.631], [0.0, 2.25, -4.631], [4.5, 6.751, -4.631], [4.5, 2.25, -4.631], [0.0, 0.0, -2.94], [0.0, 4.501, -2.94], [4.5, 0.0, -2.94], [4.5, 4.501, -2.94], [6.75, 9.002, -1.47], [6.75, 4.501, -1.47], [2.25, 0.0, -1.47], [2.25, 4.501, -1.47], [6.75, 6.751, 0.0], [6.75, 2.25, 0.0], [2.25, 6.751, 0.0], [2.25, 2.25, 0.0], [0.0, 6.751, 1.693], [0.0, 2.25, 1.693], [4.5, 6.751, 1.693], [4.5, 2.25, 1.693], [0.0, 0.0, 3.384], [0.0, 4.501, 3.384], [4.5, 0.0, 3.384], [4.5, 4.501, 3.384], [6.75, 9.002, 4.854], [6.75, 4.501, 4.854], [2.25, 0.0, 4.854], [2.25, 4.501, 4.854], [6.75, 6.751, 6.324], [6.75, 2.25, 6.324], [2.25, 6.751, 6.324], [2.25, 2.25, 6.324], [-0.001, 6.749, 7.953], [-0.0, 2.247, 8.13], [4.499, 6.746, 7.95], [4.497, 2.245, 8.117], [4.486, 8.935, 9.705], [4.479, 4.556, 9.705], [8.987, 4.566, 9.716], [-0.007, 8.932, 9.719], [6.731, 8.553, 11.106], [2.241, 4.928, 11.121], [2.246, 8.542, 11.118], [6.726, 4.914, 11.11], [4.485, 6.733, 13.224], [6.751, 6.738, 13.156], [2.382, 6.739, 13.178], [4.465, 0.76, 13.354], [-0.042, 3.709, 13.355], [8.918, 6.733, 13.304], [6.788, 0.716, 13.392], [2.294, 3.746, 13.394], [2.308, 0.722, 13.394], [8.959, 0.756, 13.358], [6.797, 3.751, 13.394], [4.458, 3.708, 13.361], [8.861, 8.22, 14.744], [4.368, 5.253, 14.757], [4.37, 8.217, 14.755], [8.862, 5.248, 14.749], [4.354, 2.234, 14.834], [2.137, 8.215, 14.801], [6.638, 5.256, 14.802], [6.64, 8.212, 14.805], [2.135, 5.253, 14.795], [8.852, 2.232, 14.835], [6.622, 2.234, 14.898], [2.125, 2.234, 14.908], [0.183, 6.734, 16.363], [4.676, 3.767, 16.402], [4.682, 6.737, 16.372], [4.671, 0.7, 16.401], [0.174, 0.708, 16.406], [0.178, 3.762, 16.401], [6.895, 3.757, 16.444], [2.391, 0.715, 16.451], [2.394, 3.762, 16.448], [6.894, 0.713, 16.442], [2.393, 6.728, 16.419], [6.9, 6.733, 16.418], [-0.157, 8.205, 17.905], [4.337, 8.21, 17.911], [-0.158, 2.243, 17.892], [4.336, 2.237, 17.894], [-0.155, 5.261, 17.907], [4.337, 5.264, 17.91], [6.615, 5.248, 18.052], [2.114, 5.253, 18.082], [6.612, 8.225, 18.055], [2.113, 8.222, 18.052], [6.615, 2.232, 18.043], [2.116, 2.233, 18.061], [6.573, 0.727, 19.69], [2.096, 0.695, 19.716], [6.589, 3.74, 19.687], [2.1, 3.732, 19.702], [6.568, 6.735, 19.688], [2.094, 6.779, 19.723], [4.35, 6.739, 19.586], [-0.147, 6.729, 19.55], [4.359, 0.727, 19.559], [-0.14, 0.731, 19.521], [4.375, 3.739, 19.544], [-0.121, 3.739, 19.535]]}, "structure_relaxed_in_r2scan": {"lattice_angstrom": [[9.0, 0.0, 0.0], [0.0, 9.002, 0.0], [-2.48, -1.569, 39.899]], "species": ["Nb", "Nb", "Nb", "Nb", "Nb", "N", "Nb", "N", "N", "N", "N", "N", "Nb", "N", "N", "Nb", "N", "Nb", "N", "Nb", "N", "N", "Nb", "Nb", "N", "N", "N", "N", "Nb", "Nb", "Nb", "Nb", "Nb", "Nb", "N", "N", "Nb", "Se", "Se", "Se", "Se", "Cd", "Cd", "Te", "Te", "Cd", "Te", "Te", "Cd", "Cd", "Cd", "Cd", "Se", "Se", "Se", "Se", "Cd", "Cd", "Cd", "Cd", "Te", "Te", "Te", "Te", "Cd", "Cd", "Cd", "Cd", "Se", "Se", "Se", "Se", "Cd", "Cd", "Cd", "Cd", "Te", "Te", "Te", "Te", "Cd", "Cd", "Cd", "Cd", "Se", "Se", "Se", "Se", "Cd", "Cd", "Cd", "Cd", "Te", "Te", "Te", "Te", "Cd", "Cd", "Cd", "Cd", "Se", "Se", "Se", "Se", "N", "Nb", "Nb", "N", "N", "N", "Nb", "Nb", "Nb", "N", "Nb", "N", "Nb", "Nb", "Nb", "Nb", "Nb", "N", "N", "N", "N", "Nb", "N", "N", "N", "N", "N", "N", "N", "N", "Nb", "Nb", "Nb", "Nb", "Nb", "Nb", "Nb", "Nb", "Nb", "Nb", "Nb", "Nb", "N", "N", "N", "N", "N", "N", "Nb", "Nb", "Nb", "Nb", "Nb", "Nb", "N", "N", "N", "N", "N", "N"], "cartesian_positions_angstrom": [[2.586, 0.91, -18.831], [2.562, 6.727, -18.739], [2.566, 3.772, -18.824], [7.024, 6.822, -18.664], [6.991, 0.82, -18.627], [0.356, 3.885, -18.746], [7.068, 3.808, -18.712], [0.295, 0.774, -18.836], [0.306, 6.846, -18.739], [4.847, 3.793, -18.684], [4.81, 6.894, -18.703], [4.775, 0.79, -18.585], [9.049, 2.331, -17.319], [2.307, 2.308, -17.161], [2.269, 5.306, -17.161], [9.03, 5.309, -17.15], [2.306, 8.334, -17.252], [4.502, 5.338, -17.192], [6.79, 2.342, -17.06], [9.017, 8.375, -17.214], [6.736, 5.318, -17.103], [6.743, 8.307, -17.078], [4.502, 2.464, -16.955], [4.475, 8.208, -16.931], [4.47, 0.836, -15.779], [0.141, 0.89, -15.725], [0.143, 3.757, -15.666], [0.151, 6.87, -15.673], [2.23, 3.87, -15.613], [7.136, 0.782, -15.607], [7.166, 3.86, -15.615], [2.289, 0.751, -15.608], [2.23, 6.847, -15.546], [7.158, 6.843, -15.562], [4.566, 3.87, -15.488], [4.587, 6.784, -15.489], [4.499, 5.344, -14.189], [6.917, 8.494, -13.506], [2.254, 8.487, -13.476], [2.041, 5.132, -13.411], [7.027, 5.158, -13.43], [6.96, 2.246, -12.913], [2.224, 2.24, -12.923], [4.584, 2.292, -11.203], [0.086, 2.299, -10.99], [2.099, 6.959, -11.004], [4.764, 6.661, -11.017], [8.481, 6.815, -10.649], [4.594, 0.084, -9.419], [4.542, 4.413, -9.306], [-0.013, 4.495, -9.193], [8.982, 0.126, -9.166], [6.696, 9.039, -7.752], [6.719, 4.467, -7.738], [2.338, 0.01, -7.846], [2.293, 4.489, -7.803], [6.75, 6.751, -6.324], [6.75, 2.25, -6.324], [2.25, 6.751, -6.324], [2.25, 2.25, -6.324], [0.0, 6.751, -4.631], [0.0, 2.25, -4.631], [4.5, 6.751, -4.631], [4.5, 2.25, -4.631], [0.0, 0.0, -2.94], [0.0, 4.501, -2.94], [4.5, 0.0, -2.94], [4.5, 4.501, -2.94], [6.75, 9.002, -1.47], [6.75, 4.501, -1.47], [2.25, 0.0, -1.47], [2.25, 4.501, -1.47], [6.75, 6.751, 0.0], [6.75, 2.25, 0.0], [2.25, 6.751, 0.0], [2.25, 2.25, 0.0], [0.0, 6.751, 1.693], [0.0, 2.25, 1.693], [4.5, 6.751, 1.693], [4.5, 2.25, 1.693], [0.0, 0.0, 3.384], [0.0, 4.501, 3.384], [4.5, 0.0, 3.384], [4.5, 4.501, 3.384], [6.75, 9.002, 4.854], [6.75, 4.501, 4.854], [2.25, 0.0, 4.854], [2.25, 4.501, 4.854], [6.75, 6.751, 6.324], [6.75, 2.25, 6.324], [2.25, 6.751, 6.324], [2.25, 2.25, 6.324], [0.0, 6.752, 7.97], [-0.002, 2.25, 8.119], [4.497, 6.754, 7.936], [4.496, 2.248, 8.091], [4.471, 8.938, 9.694], [4.462, 4.565, 9.685], [8.995, 4.561, 9.748], [-0.008, 8.941, 9.749], [6.713, 8.592, 11.089], [2.252, 4.913, 11.116], [2.252, 8.58, 11.116], [6.709, 4.925, 11.074], [4.48, 6.749, 13.046], [6.461, 6.725, 13.166], [2.488, 6.767, 13.22], [4.495, 0.788, 13.208], [0.009, 3.773, 13.43], [9.057, 6.753, 13.414], [6.479, 0.707, 13.387], [2.51, 3.794, 13.416], [2.513, 0.697, 13.416], [8.988, 0.727, 13.44], [6.478, 3.8, 13.37], [4.486, 3.716, 13.204], [8.95, 8.233, 14.713], [4.524, 5.294, 14.72], [4.488, 8.209, 14.723], [8.924, 5.277, 14.687], [4.482, 2.251, 14.825], [2.229, 8.225, 14.895], [6.786, 5.279, 14.857], [6.775, 8.208, 14.827], [2.247, 5.276, 14.87], [8.913, 2.253, 14.614], [6.754, 2.255, 14.877], [2.187, 2.249, 14.893], [0.116, 6.746, 16.349], [4.585, 3.791, 16.361], [4.586, 6.75, 16.375], [4.579, 0.709, 16.367], [0.093, 0.754, 16.34], [0.088, 3.759, 16.33], [6.856, 3.703, 16.527], [2.348, 0.794, 16.547], [2.347, 3.723, 16.526], [6.856, 0.754, 16.497], [2.345, 6.759, 16.606], [6.873, 6.749, 16.551], [-0.24, 8.221, 17.904], [4.268, 8.237, 17.939], [-0.234, 2.259, 17.882], [4.242, 2.258, 17.902], [-0.228, 5.276, 17.911], [4.266, 5.252, 17.93], [6.508, 5.198, 18.013], [2.012, 5.199, 18.074], [6.509, 8.299, 18.044], [2.0, 8.315, 18.047], [6.498, 2.239, 18.061], [2.002, 2.263, 18.117], [6.568, 0.787, 19.69], [2.022, 0.69, 19.726], [6.518, 3.77, 19.688], [2.018, 3.767, 19.746], [6.734, 6.722, 19.519], [2.204, 6.794, 19.584], [4.469, 6.748, 19.632], [-0.056, 6.741, 19.588], [4.354, 0.738, 19.62], [-0.209, 0.758, 19.476], [4.304, 3.753, 19.614], [-0.208, 3.755, 19.524]]}}, {"contact_face": "(100)", "contact_strains_percent": [-3.8, -3.8], "area_angstrom2": 81.0, "formula": "Cd32N54Nb52Se20Te16", "electron_barrier_eV": -0.08, "hole_barrier_eV": 1.17, "interface_energy_J_per_m2": 0.6, "k_mesh": [4, 4, 1], "largest_force_eV_per_angstrom": 0.082, "relaxation_settled": true, "thickest_mixed_layer_angstrom": 0.0, "contact_atoms": 106, "contact_atoms_over_3.6_angstrom_from_the_semiconductors": 82, "structure_from_the_learned_potential": {"lattice_angstrom": [[9.0, 0.0, 0.0], [0.0, 9.002, 0.0], [-2.982, -1.517, 41.888]], "species": ["N", "N", "N", "N", "N", "N", "N", "N", "N", "Nb", "Nb", "Nb", "Nb", "Nb", "Nb", "Nb", "Nb", "Nb", "Nb", "Nb", "N", "N", "N", "N", "Nb", "Nb", "Nb", "Nb", "N", "N", "N", "N", "N", "Nb", "Nb", "Se", "Se", "Se", "Se", "Cd", "Cd", "Cd", "Cd", "Te", "Te", "Te", "Te", "Cd", "Cd", "Cd", "Cd", "Se", "Se", "Se", "Se", "Cd", "Cd", "Cd", "Cd", "Te", "Te", "Te", "Te", "Cd", "Cd", "Cd", "Cd", "Se", "Se", "Se", "Se", "Cd", "Cd", "Cd", "Cd", "Te", "Te", "Te", "Te", "Cd", "Cd", "Cd", "Cd", "Se", "Se", "Se", "Se", "Cd", "Cd", "Cd", "Cd", "Te", "Te", "Te", "Te", "Cd", "Cd", "Cd", "Cd", "Se", "Se", "Se", "Se", "Nb", "Nb", "N", "N", "N", "N", "N", "Nb", "Nb", "Nb", "Nb", "N", "N", "N", "N", "Nb", "Nb", "Nb", "Nb", "Nb", "Nb", "Nb", "Nb", "N", "Nb", "Nb", "Nb", "N", "N", "N", "N", "N", "N", "N", "N", "N", "N", "N", "N", "N", "N", "N", "N", "N", "Nb", "Nb", "Nb", "Nb", "Nb", "Nb", "Nb", "Nb", "Nb", "N", "N", "N", "N", "N", "N", "N", "N", "N", "Nb", "Nb", "Nb", "Nb", "Nb", "Nb", "Nb", "Nb", "Nb"], "cartesian_positions_angstrom": [[4.484, 0.77, -19.14], [4.483, 3.753, -19.146], [1.458, 0.78, -19.057], [1.464, 3.749, -19.06], [4.483, 6.771, -19.124], [1.449, 6.761, -19.059], [7.462, 0.792, -19.015], [7.46, 3.738, -19.025], [7.475, 6.758, -19.109], [2.975, 5.258, -18.852], [5.986, 5.258, -18.835], [5.998, 8.267, -18.836], [2.965, 8.274, -18.85], [5.962, 2.264, -18.689], [-0.044, 8.279, -18.779], [8.961, 5.243, -18.778], [2.975, 2.26, -18.744], [8.957, 2.265, -18.696], [4.498, 6.755, -16.948], [1.383, 6.762, -16.864], [5.847, 5.164, -16.791], [5.832, 8.373, -16.801], [3.061, 5.233, -16.73], [3.065, 8.29, -16.734], [1.565, 0.775, -16.746], [1.566, 3.75, -16.746], [7.482, 3.858, -16.716], [7.488, 0.666, -16.712], [0.013, 5.241, -16.638], [0.017, 8.282, -16.636], [5.855, 2.263, -16.6], [3.183, 2.261, -16.581], [-0.008, 2.263, -16.458], [4.487, 3.827, -15.902], [4.483, 0.696, -15.897], [6.478, 4.306, -14.109], [2.493, 0.22, -14.086], [6.477, 0.209, -14.11], [2.497, 4.296, -14.084], [6.654, 6.758, -12.897], [2.331, 6.76, -12.811], [6.704, 2.258, -12.459], [2.33, 2.259, -12.419], [8.974, 6.754, -11.236], [4.512, 6.753, -11.033], [0.001, 2.253, -10.909], [4.525, 2.253, -10.73], [8.994, 8.912, -9.342], [8.994, 4.595, -9.341], [4.497, 4.588, -9.2], [4.496, 8.918, -9.202], [6.779, 8.976, -7.811], [6.78, 4.527, -7.81], [2.212, -0.025, -7.815], [2.212, 4.526, -7.815], [6.75, 6.751, -6.324], [6.75, 2.25, -6.324], [2.25, 6.751, -6.324], [2.25, 2.25, -6.324], [0.0, 6.751, -4.631], [0.0, 2.25, -4.631], [4.5, 6.751, -4.631], [4.5, 2.25, -4.631], [0.0, 0.0, -2.94], [0.0, 4.501, -2.94], [4.5, 0.0, -2.94], [4.5, 4.501, -2.94], [6.75, 9.002, -1.47], [6.75, 4.501, -1.47], [2.25, 0.0, -1.47], [2.25, 4.501, -1.47], [6.75, 6.751, 0.0], [6.75, 2.25, 0.0], [2.25, 6.751, 0.0], [2.25, 2.25, 0.0], [0.0, 6.751, 1.693], [0.0, 2.25, 1.693], [4.5, 6.751, 1.693], [4.5, 2.25, 1.693], [0.0, 0.0, 3.384], [0.0, 4.501, 3.384], [4.5, 0.0, 3.384], [4.5, 4.501, 3.384], [6.75, 9.002, 4.854], [6.75, 4.501, 4.854], [2.25, 0.0, 4.854], [2.25, 4.501, 4.854], [6.75, 6.751, 6.324], [6.75, 2.25, 6.324], [2.25, 6.751, 6.324], [2.25, 2.25, 6.324], [-0.001, 6.724, 8.069], [-0.001, 2.259, 8.202], [4.5, 6.73, 7.908], [4.5, 2.246, 7.997], [4.507, -0.04, 9.559], [4.51, 4.516, 9.587], [0.003, 8.929, 9.82], [0.003, 4.554, 9.903], [2.435, 4.742, 11.181], [2.444, 8.722, 11.165], [6.564, 8.727, 11.174], [6.574, 4.741, 11.191], [2.928, 6.729, 12.974], [6.066, 6.729, 12.982], [4.496, 2.224, 13.532], [4.496, 8.04, 13.65], [4.495, 5.355, 13.667], [7.475, 2.199, 13.728], [1.512, 2.202, 13.715], [6.086, 3.735, 13.794], [2.899, 3.733, 13.785], [5.984, 0.648, 13.823], [3.004, 0.649, 13.816], [1.523, 8.153, 13.817], [7.472, 8.155, 13.824], [1.594, 5.37, 13.87], [7.397, 5.37, 13.88], [-0.003, 0.828, 13.947], [8.997, 6.715, 14.031], [4.491, 2.251, 15.772], [4.492, 8.242, 15.813], [7.471, 2.252, 15.863], [1.505, 2.248, 15.858], [4.49, 5.25, 15.768], [1.489, 8.249, 15.934], [5.964, 3.751, 16.098], [1.496, 5.225, 15.914], [7.483, 8.246, 15.939], [7.483, 5.226, 15.922], [3.017, 3.749, 16.085], [8.99, 3.739, 16.186], [8.984, 0.766, 16.149], [5.976, 0.75, 16.141], [-0.012, 6.732, 16.208], [3.006, 0.747, 16.125], [5.983, 6.734, 16.226], [2.999, 6.737, 16.212], [1.496, 2.246, 18.169], [1.495, 8.253, 18.207], [1.495, 5.24, 18.212], [7.486, 2.25, 18.193], [7.488, 8.25, 18.229], [7.49, 5.24, 18.236], [4.49, 2.25, 18.146], [4.49, 8.253, 18.194], [4.488, 5.237, 18.196], [5.984, 0.755, 18.509], [5.979, 6.741, 18.483], [5.975, 3.744, 18.508], [2.996, 0.754, 18.488], [2.999, 6.742, 18.469], [3.001, 3.741, 18.494], [-0.008, 0.747, 18.516], [-0.004, 6.75, 18.527], [-0.005, 3.738, 18.478], [-0.016, 0.741, 20.78], [-0.02, 6.752, 20.768], [-0.013, 3.742, 20.761], [5.984, 0.746, 20.816], [5.988, 6.747, 20.798], [5.988, 3.741, 20.78], [2.997, 0.742, 20.746], [2.997, 6.75, 20.746], [2.993, 3.744, 20.73], [4.495, 8.254, 20.458], [4.493, 5.249, 20.486], [4.492, 2.234, 20.448], [1.496, 8.251, 20.495], [1.487, 5.251, 20.444], [1.493, 2.237, 20.483], [7.474, 8.254, 20.483], [7.49, 5.245, 20.467], [7.482, 2.238, 20.474]]}, "structure_relaxed_in_r2scan": {"lattice_angstrom": [[9.0, 0.0, 0.0], [0.0, 9.002, 0.0], [-2.936, -1.449, 41.946]], "species": ["N", "N", "N", "N", "N", "N", "N", "N", "N", "Nb", "Nb", "Nb", "Nb", "Nb", "Nb", "Nb", "Nb", "Nb", "Nb", "Nb", "N", "N", "N", "N", "Nb", "Nb", "Nb", "Nb", "N", "N", "N", "N", "N", "Nb", "Nb", "Se", "Se", "Se", "Se", "Cd", "Cd", "Cd", "Cd", "Te", "Te", "Te", "Te", "Cd", "Cd", "Cd", "Cd", "Se", "Se", "Se", "Se", "Cd", "Cd", "Cd", "Cd", "Te", "Te", "Te", "Te", "Cd", "Cd", "Cd", "Cd", "Se", "Se", "Se", "Se", "Cd", "Cd", "Cd", "Cd", "Te", "Te", "Te", "Te", "Cd", "Cd", "Cd", "Cd", "Se", "Se", "Se", "Se", "Cd", "Cd", "Cd", "Cd", "Te", "Te", "Te", "Te", "Cd", "Cd", "Cd", "Cd", "Se", "Se", "Se", "Se", "Nb", "Nb", "N", "N", "N", "N", "N", "Nb", "Nb", "Nb", "Nb", "N", "N", "N", "N", "Nb", "Nb", "Nb", "Nb", "Nb", "Nb", "Nb", "Nb", "N", "Nb", "Nb", "Nb", "N", "N", "N", "N", "N", "N", "N", "N", "N", "N", "N", "N", "N", "N", "N", "N", "N", "Nb", "Nb", "Nb", "Nb", "Nb", "Nb", "Nb", "Nb", "Nb", "N", "N", "N", "N", "N", "N", "N", "N", "N", "Nb", "Nb", "Nb", "Nb", "Nb", "Nb", "Nb", "Nb", "Nb"], "cartesian_positions_angstrom": [[4.459, 0.756, -19.159], [4.459, 3.762, -19.135], [1.383, 0.784, -19.092], [1.382, 3.734, -19.071], [4.429, 6.761, -18.99], [1.416, 6.762, -19.066], [7.452, 0.808, -19.091], [7.453, 3.71, -19.068], [7.447, 6.76, -19.156], [2.9, 5.192, -18.787], [5.999, 5.232, -18.798], [6.002, 8.288, -18.807], [2.9, 8.333, -18.799], [5.937, 2.255, -18.684], [-0.092, 8.268, -18.75], [8.907, 5.256, -18.738], [2.925, 2.256, -18.739], [8.919, 2.255, -18.638], [4.437, 6.755, -16.89], [1.402, 6.755, -16.842], [5.784, 5.165, -16.745], [5.78, 8.353, -16.757], [3.084, 5.222, -16.642], [3.084, 8.294, -16.661], [1.612, 0.737, -16.706], [1.613, 3.779, -16.697], [7.381, 3.908, -16.711], [7.38, 0.607, -16.72], [-0.008, 5.231, -16.648], [-0.004, 8.286, -16.66], [5.849, 2.258, -16.555], [3.196, 2.258, -16.551], [-0.014, 2.257, -16.563], [4.479, 3.761, -15.825], [4.478, 0.752, -15.832], [6.544, 4.297, -14.094], [2.456, 0.225, -14.067], [6.546, 0.205, -14.105], [2.457, 4.269, -14.054], [6.679, 6.754, -12.914], [2.313, 6.748, -12.821], [6.72, 2.247, -12.46], [2.297, 2.242, -12.374], [8.978, 6.752, -11.179], [4.517, 6.752, -11.04], [-0.014, 2.249, -10.834], [4.531, 2.249, -10.728], [8.996, 8.898, -9.303], [8.996, 4.604, -9.305], [4.499, 4.593, -9.214], [4.499, 8.909, -9.211], [6.772, 8.975, -7.789], [6.772, 4.527, -7.79], [2.225, -0.025, -7.794], [2.225, 4.526, -7.795], [6.75, 6.751, -6.324], [6.75, 2.25, -6.324], [2.25, 6.751, -6.324], [2.25, 2.25, -6.324], [0.0, 6.751, -4.631], [0.0, 2.25, -4.631], [4.5, 6.751, -4.631], [4.5, 2.25, -4.631], [0.0, 0.0, -2.94], [0.0, 4.501, -2.94], [4.5, 0.0, -2.94], [4.5, 4.501, -2.94], [6.75, 9.002, -1.47], [6.75, 4.501, -1.47], [2.25, 0.0, -1.47], [2.25, 4.501, -1.47], [6.75, 6.751, 0.0], [6.75, 2.25, 0.0], [2.25, 6.751, 0.0], [2.25, 2.25, 0.0], [0.0, 6.751, 1.693], [0.0, 2.25, 1.693], [4.5, 6.751, 1.693], [4.5, 2.25, 1.693], [0.0, 0.0, 3.384], [0.0, 4.501, 3.384], [4.5, 0.0, 3.384], [4.5, 4.501, 3.384], [6.75, 9.002, 4.854], [6.75, 4.501, 4.854], [2.25, 0.0, 4.854], [2.25, 4.501, 4.854], [6.75, 6.751, 6.324], [6.75, 2.25, 6.324], [2.25, 6.751, 6.324], [2.25, 2.25, 6.324], [-0.0, 6.733, 8.073], [-0.0, 2.27, 8.156], [4.5, 6.717, 7.911], [4.5, 2.266, 7.962], [4.503, -0.026, 9.522], [4.497, 4.508, 9.619], [0.002, 8.96, 9.827], [-0.002, 4.545, 9.916], [2.423, 4.696, 11.198], [2.454, 8.798, 11.152], [6.551, 8.797, 11.153], [6.572, 4.696, 11.196], [2.997, 6.768, 12.917], [6.01, 6.768, 12.916], [4.502, 2.26, 13.653], [4.502, 8.053, 13.629], [4.499, 5.399, 13.64], [7.473, 2.249, 13.758], [1.528, 2.252, 13.751], [6.149, 3.872, 13.81], [2.844, 3.866, 13.811], [6.025, 0.63, 13.791], [2.981, 0.634, 13.79], [1.54, 8.159, 13.745], [7.47, 8.161, 13.747], [1.597, 5.464, 13.854], [7.408, 5.465, 13.849], [0.012, 0.836, 13.938], [9.005, 6.805, 13.989], [4.499, 2.329, 15.727], [4.501, 8.322, 15.823], [7.496, 2.337, 15.834], [1.502, 2.338, 15.845], [4.503, 5.307, 15.777], [1.561, 8.352, 15.887], [5.954, 3.791, 16.177], [1.528, 5.248, 15.907], [7.429, 8.348, 15.887], [7.471, 5.25, 15.898], [3.048, 3.793, 16.178], [8.997, 3.8, 16.268], [8.997, 0.832, 16.163], [5.974, 0.864, 16.157], [-0.001, 6.817, 16.093], [3.024, 0.861, 16.164], [6.002, 6.786, 16.234], [2.995, 6.788, 16.238], [1.504, 2.309, 18.26], [1.503, 8.306, 18.219], [1.49, 5.309, 18.261], [7.498, 2.305, 18.273], [7.497, 8.31, 18.227], [7.51, 5.313, 18.258], [4.5, 2.302, 18.28], [4.502, 8.325, 18.217], [4.492, 5.308, 18.224], [6.003, 0.819, 18.508], [5.991, 6.801, 18.49], [5.983, 3.815, 18.534], [2.996, 0.813, 18.532], [3.004, 6.81, 18.498], [3.015, 3.804, 18.547], [0.012, 0.794, 18.546], [-0.002, 6.827, 18.557], [-0.006, 3.791, 18.538], [-0.009, 0.806, 20.802], [0.001, 6.816, 20.796], [0.002, 3.816, 20.839], [6.0, 0.811, 20.749], [6.004, 6.807, 20.78], [5.994, 3.806, 20.783], [3.002, 0.81, 20.789], [2.996, 6.8, 20.797], [3.005, 3.816, 20.802], [4.499, 8.306, 20.485], [4.507, 5.315, 20.512], [4.499, 2.29, 20.523], [1.513, 8.317, 20.532], [1.495, 5.307, 20.487], [1.498, 2.318, 20.551], [7.48, 8.315, 20.496], [7.51, 5.305, 20.505], [7.5, 2.318, 20.52]]}}], "notes_on_the_results": {"notes": ["in cells 1, 2 and 3 the two interfaces together are rich in the semiconductor's anions, as the search could choose among a face's endings and add atoms; a real contact with fewer to draw on could have another barrier", "the relaxation of cell 1 stopped before it had settled, so those values aren't a fully relaxed interface's", "at this strain the contact's ideal crystal is unstable, and distorts in the cell as it does in the bulk; the interface energy is rough, since a thin film needn't distort just as that bulk does, and each 0.03 eV an atom between them is worth about 0.3 J/m², or 33% of the interface energy", "at electron barriers under 0.14 eV the Fermi level is inside r²SCAN's own conduction band, whose electrons may hold the barrier up", "the search could add or remove atoms at the chemical potentials given, as if from a reservoir, and the interface energy includes what that gained; had the two crystals been their only source, with pure elements left over or the alloy's proportions shifted, the same cells would give 1.23 J/m², or less if those elements reacted in turn", "along (001) this ordered alloy is a stack of pure planes, and the search tried only three of each face's four endings, so which parent compound's layer meets the contact, and a surplus of up to a plane, may come from that limit or from only a slight preference"]}, "run_times": ["structure search with the learned potential PET-MAD, 3 runs (82 to 174 atoms): 622 to 1,469 s each on 16 vCPUs (AMD EPYC).", "r²SCAN relaxation in our DFT code, 3 runs (82 to 174 atoms): 342 to 1,468 s each on 16 vCPUs (AMD EPYC).", "r²SCAN single point in our DFT code (82 atoms): 177 s on 16 vCPUs (AMD EPYC).", "r²SCAN single point in our DFT code, 2 runs (164 to 174 atoms): 186 to 269 s each on 60 vCPUs (Intel Xeon).", "relaxation of the strained bulk contact with the learned potential PET-MAD, 3 runs (2 atoms): 16 s each on 4 vCPUs (AMD EPYC).", "relaxations of a shaken bulk supercell with the learned potential PET-MAD, 3 runs (32 to 72 atoms): 33 to 73 s each on 16 vCPUs (AMD EPYC).", "r²SCAN relaxation of a bulk supercell of the contact in our DFT code, 3 runs (32 to 72 atoms): 27 to 159 s each on 16 vCPUs (AMD EPYC, Intel Xeon).", "r²SCAN single point of a bulk supercell of the contact in our DFT code, 6 runs (32 to 72 atoms): 21 to 73 s each on 16 vCPUs (Intel Xeon).", "r²SCAN single points of the bulk references in our DFT code (2 atoms): 8 s on 16 vCPUs (Intel Xeon)."]}